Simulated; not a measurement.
{"formula": "Fe2GaSi", "space_group": "P4/mmm", "property": "orbital make-up of the electronic states", "method": {"name": "r²SCAN, with Löwdin's projections of the states", "program": "our DFT code", "known_error": "In our tests on 61 crystals, our DFT code and VASP agreed within 0.05 eV on a centre and 1 point on a share nine times in ten, but another choice of orbitals often changes a share by 10 to 60% of itself, and typically moves a centre by 0.1 eV, or by 0.3 for an early metal's d and 0.7 for a metal's p."}, "notes": ["Our DFT code projects the states on free atoms' orbitals, made orthogonal by Löwdin's method, and our own script averages over energy, so counts and shares are approximate.", "A shell's centre is the mean energy of the middle 80% of its filled states, over all its element's atoms, and its marks are the means around their 10% and 90% points. Its count includes its share of the bonds, so a formally empty shell has one too.", "Energies are from the Fermi level, and states are counted down to −12 eV, or −17 for Ga 4s, Ga 4p and Si 3p. A shell may have gaps between its marks, so its centre is a mean and needn't be a level. Weight in a distant band can pull a mark far out, and the centre too.", "Densities of states are of both spins, and are converged to about 5%, except beside narrow peaks and in dips. Those at the Fermi level are averaged over about 0.1 eV, so beside a steep edge they take in its tail.", "The rest of the states lies in shells that aren't named, such as most elements' outer s, or in no orbital, as between the atoms. Most metals' empty p shells aren't projected on, so their neighbours' counts and shares take in part of that weight.", "The remaining notes are on the crystal's structure and ground state.", "r²SCAN puts the magnetic metals Cr, Fe and Co too low in energy beside many of their compounds, so one that has been made can seem unstable, most of all where that element is among its competing phases."], "caution": "The crystal's structure or ground state is in some doubt; see the notes after the results.", "values": {"filled_shells": {"Fe 3d": {"electrons_per_atom": 7.2, "centre_eV": -1.54, "lower_mark_eV": -4.4, "upper_mark_eV": -0.3}, "Ga 4s": {"electrons_per_atom": 1.0, "centre_eV": -7.91, "lower_mark_eV": -10.9, "upper_mark_eV": -4.6}, "Ga 4p": {"electrons_per_atom": 2.3, "centre_eV": -4.64, "lower_mark_eV": -9.6, "upper_mark_eV": -1.4}, "Si 3p": {"electrons_per_atom": 2.8, "centre_eV": -5.06, "lower_mark_eV": -9.2, "upper_mark_eV": -1.8}}, "states_at_the_fermi_level_per_eV_per_atom": 0.71, "mean_states_per_eV_per_atom_in_ranges_from_the_fermi_level": {"−1.5 to 0 eV": 1.5, "−0.3 to 0 eV": 1.15, "0 to 0.3 eV": 0.4, "0 to 1.5 eV": 0.44}, "shares_at_the_fermi_level_percent": {"Fe 3d": 90, "Ga 4p": 3, "Si 3p": 3, "the rest": 4}, "states_at_the_fermi_level_per_eV_per_atom_of_its_element": {"Fe 3d": 1.28, "Ga 4s": 0.002, "Ga 4p": 0.092, "Si 3p": 0.073}}, "structure": {"cell": {"a": 2.771, "c": 5.665}, "sites": [["Fe", "2g", 0, 0, 0.2667], ["Ga", "1c", 0.5, 0.5, 0], ["Si", "1d", 0.5, 0.5, 0.5]], "relaxed_in": "r²SCAN", "starting_structure": "a calculated one from the Alexandria database"}, "ground_state": {"method": "r²SCAN", "program": "our DFT code", "energy_above_hull_meV_per_atom": 141, "magnetic_order": "ferromagnetic", "kind_of_order_is_decided_in_this_method": false}, "notes_on_the_results": {"notes": ["Within 1.5 eV of the Fermi level the density of states, per eV and atom and averaged over about 0.1 eV, is highest (1.81) at −0.70 eV. It stays above half of that from −1.78 to −0.08 eV, which reaches beyond those 1.5 eV. Within 1.5 eV of the Fermi level it is lowest (0.12) at +0.80 eV.", "The remaining notes are on the crystal's structure and ground state.", "The magnetic order is undecided, since the lowest states are too close to rank with confidence. DFT often gives a metal weak moments that the real one lacks, so this one's may not be real."]}, "run_times": {"this_property": ["Our DFT code, r²SCAN single point with density of states (4 atoms, 1,183 k-points, 6,912-point k-mesh for the density of states, spin-polarised): 55 s on 4 vCPUs (AMD EPYC)."]}}